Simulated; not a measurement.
{"formula": "Mg3Ge2O5(OH)4", "space_group": "P31m", "property": "Bader charges", "method": {"name": "r²SCAN+rVV10, with Bader's analysis of the density", "program": "our DFT code", "known_error": "In our tests on over 100 crystals, our DFT code's and VASP's mean charges of an element differed by 0.01 e in the median, and by about 0.3 e at most, in perchlorates, where our DFT code's match a calculation with all the electrons."}, "notes": ["Sites are numbered by element in the order of the structure's list, and are given only where an element's atoms differ by 0.05 e or more.", "A Bader charge is not an oxidation state: in a salt it's usually smaller, and in an alloy it also counts how the atoms share the space.", "Our own script averages the atoms' charges, and gives any maximum of the density on a bond between two like atoms of a non-metal or metalloid to those atoms.", "The remaining notes are on the crystal's structure and ground state.", "The gap in r²SCAN+rVV10 is typically 20 to 30% too narrow, by our tests."], "values": {"mean_charges_e": {"Mg": 1.76, "Ge": 2.48, "O": -1.4, "H": 0.59}, "charges_of_unlike_sites_e": {"O1": -1.44, "O2": -1.44, "O3": -1.29, "O4": -1.48}, "mean_basin_volumes_Å3": {"Mg": 4.6, "Ge": 7.8, "O": 16.2, "H": 2.5}}, "structure": {"cell": {"a": 5.4, "c": 7.397}, "sites": [["Mg", "3c", 0.33, 0, 0], ["Ge", "2b", "1/3", "2/3", 0.3888], ["O", "1a", 0, 0, 0.1528], ["O", "2b", "1/3", "2/3", 0.1573], ["O", "3c", 0.5811, 0, 0.4837], ["O", "3c", 0.6647, 0, 0.8726], ["H", "1a", 0, 0, 0.2827], ["H", "3c", 0.6575, 0, 0.7423]], "relaxed_in": "r²SCAN+rVV10", "starting_structure": "a calculated one from the Open Quantum Materials Database"}, "ground_state": {"method": "r²SCAN+rVV10", "program": "our DFT code", "energy_above_hull_meV_per_atom": 0, "magnetic_order": "none"}, "run_times": {"this_property": ["Our DFT code, r²SCAN+rVV10 single point with Bader charges (18 atoms, 245 k-points): 34 s on 4 vCPUs (Intel Xeon)."]}}